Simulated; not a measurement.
{"formula": "HgIn2Se4", "space_group": "I-4", "property": "infrared spectrum", "method": {"name": "r²SCAN+rVV10, from the harmonic vibrations at Γ and the Born charges, with the response to a field in r²SCAN", "program": "dft", "known_error": "In our tests of r²SCAN on 200 measured infrared and Raman lines of 41 crystals, half of the frequencies were within 1.6% and nine in ten within 7%, soft ones worst, but no intensity was compared with a measurement."}, "notes": ["By symmetry, the optical modes are 3A, seen in Raman spectra alone; and 5B + 5E, seen in both Raman and infrared spectra.", "Only a few kinds of bond are examined in naming a mode's motion, so it may also stretch others.", "The lines are at their harmonic, transverse frequencies. Stability away from Γ wasn't calculated. Intensities are areas, averaged over directions and for a mole of the formula as it's written. A relative one has the largest as 100, and is null where symmetry forbids the line. Brackets give the direction of the field that is absorbed. Only the main shares of the kinetic energy are given.", "The values leave out spin–orbit coupling.", "The remaining notes are on the crystal's structure and ground state.", "Without spin–orbit coupling, a narrow gap in r²SCAN+rVV10 of a compound of Sb, Te, Hg or Tl can be too wide as well as too narrow.", "With spin–orbit coupling a gap in r²SCAN+rVV10 is usually too narrow, so it needn't be nearer the real one than the gap without."], "structure": {"cell": {"a": 5.877, "c": 11.575}, "sites": [["Hg", "2a", 0, 0, 0], ["In", "2b", 0, 0, 0.5], ["In", "2c", 0, 0.5, 0.25], ["Se", "8g", 0.2217, 0.2674, 0.639]], "relaxed_in": "r²SCAN+rVV10", "starting_structure": "a measured one from the Crystallography Open Database"}, "values": {"infrared_active_lines": 10, "strongest_line_cm-1": 195, "its_intensity_km_per_mol": 467, "total_intensity_km_per_mol": 1253, "highest_polar_longitudinal_frequency_cm-1": 231, "lines": [{"frequency_cm-1": 43, "symmetry": "E (⊥ c)", "relative_intensity": 6, "raman_active": true, "kinetic_energy": "Hg 51%, Se 31%, In 19%"}, {"frequency_cm-1": 47, "symmetry": "B (∥ c)", "relative_intensity": 0, "raman_active": true, "kinetic_energy": "Hg 52%, In 29%, Se 19%"}, {"frequency_cm-1": 73, "symmetry": "E (⊥ c)", "relative_intensity": 0, "raman_active": true, "kinetic_energy": "In 58%, Se 38%"}, {"frequency_cm-1": 92, "symmetry": "B (∥ c)", "relative_intensity": 8, "raman_active": true, "kinetic_energy": "In 53%, Se 47%"}, {"frequency_cm-1": 133, "symmetry": "A", "relative_intensity": null, "raman_active": true, "kinetic_energy": "Se 100%"}, {"frequency_cm-1": 143, "symmetry": "E (⊥ c)", "relative_intensity": 52, "raman_active": true, "kinetic_energy": "Se 76%, Hg 18%", "motion": "stretches Hg–Se"}, {"frequency_cm-1": 156, "symmetry": "B (∥ c)", "relative_intensity": 35, "raman_active": true, "kinetic_energy": "Se 62%, Hg 20%, In 18%", "motion": "stretches Hg–Se"}, {"frequency_cm-1": 171, "symmetry": "A", "relative_intensity": null, "raman_active": true, "kinetic_energy": "Se 100%", "motion": "stretches Hg–Se"}, {"frequency_cm-1": 185, "symmetry": "B (∥ c)", "relative_intensity": 31, "raman_active": true, "kinetic_energy": "Se 68%, In 32%", "motion": "stretches In–Se"}, {"frequency_cm-1": 189, "symmetry": "A", "relative_intensity": null, "raman_active": true, "kinetic_energy": "Se 100%", "motion": "stretches In–Se"}, {"frequency_cm-1": 195, "symmetry": "E (⊥ c)", "relative_intensity": 100, "raman_active": true, "kinetic_energy": "Se 50%, In 49%", "motion": "stretches In–Se"}, {"frequency_cm-1": 210, "symmetry": "E (⊥ c)", "relative_intensity": 19, "raman_active": true, "kinetic_energy": "Se 62%, In 38%", "motion": "stretches In–Se"}, {"frequency_cm-1": 220, "symmetry": "B (∥ c)", "relative_intensity": 17, "raman_active": true, "kinetic_energy": "Se 62%, In 38%", "motion": "stretches In–Se"}]}, "ground_state": {"method": "r²SCAN+rVV10", "program": "dft", "energy_above_hull_meV_per_atom": 0, "magnetic_order": "none"}, "notes_on_the_results": {"notes": ["The Born charges, as means over directions and each element's atoms, are 2.66 for Hg, 2.86 for In and −2.10 for Se. A line's dipole needn't follow from the mean Born charges, since their principal values run from −2.67 to −1.12 for Se."]}, "run_times": {"this_property": ["r²SCAN+rVV10 finite-difference Γ-point phonons with their ground state (7 atoms, 128 k-points): 50 s on 16 vCPUs (AMD EPYC).", "r²SCAN DFPT permittivity and Born charges with their ground state (7 atoms, 128 k-points, 432-point k-mesh for the density and further k-points of its own for the field's response): 1.8 min on 16 vCPUs (AMD EPYC).", "Together these used 42 vCPU-minutes."]}}